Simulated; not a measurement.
{"material": "amorphous SiO₂/largely crystalline HfO₂ with an oxide layer of 75% Be and 25% Y", "family": "dipole layers between amorphous silica and largely crystalline hafnia", "design": {"dopant": "Be", "codopant": "Y", "share": 25}, "added_cations_1e14_per_cm2": {"Be": 5.44, "Y": 1.81}, "method": "Learned potentials made this structure. NEP89 quenched the two films, and PET-MAD relaxed them, and then, with every mass set to 25 u, melted the middle of the stack at 5000 K, held it at 3200 K for 4.5 ps, cooled it to 1400 K in 9 ps and then to 100 K, and relaxed it. r²SCAN at 500 eV (PAW, Γ point, dipole correction) then relaxed it for up to 12 steps, towards 0.12 eV/Å. Atoms tagged 0 stayed where the potentials put them, and those tagged 2 moved as one body. The undoped stacks' and crystalline oxides' values were calculated beforehand in the DFT code, with the same PAW files. A threshold shift is the vacuum step of a blank, which is the same stack with a layer of HfO₂, less this stack's.", "check_against_measurements": "This method missed its check: for six elements, differences between mean shifts were 0.32 V off, where 0.25 was allowed and predicting no change gives 0.44. That supports a large change's direction, and not its size. The other quantities are unchecked. No measured shift was compared for Be. Measured with Y alone, in other stacks: −0.14 V for 0.1 nm of its oxide, and −0.22 V for 0.7 nm (Zheng et al., IEEE Transactions on Electron Devices, 2022).", "limits": "There is no silicon channel, gate metal or fixed charge, and the layer was put at the interface by hand. The potentials have no explicit long-range electrostatics. PET-MAD's energies favour large dipoles more than r²SCAN's do, so it probably exaggerates differences between layers. The slab's free faces can set its gap. The melt's height is fixed by an assumed volume for each oxide, which the added thickness mostly repeats.", "note": "This is one small glass. Its step scatters from glass to glass by 0.6 to 1.2 V, depending on the layer, so only the mean of many is a prediction. A state's shares are as the DFT code divides it among the atoms, and another division would give other shares.", "zero_of_the_shifts": "The blank only adds HfO₂ to HfO₂, which should shift nothing, yet its vacuum step lies 0.26 ± 0.05 V from that of the stack with no layer, for an unknown cause. So the zero of these shifts is unsure by about that much, and those from the blank were mostly more negative than the measured ones. This layer's mean shift is negative from the blank and positive from the stack with no layer, so the calculation doesn't show which way it moves a threshold.", "threshold_shift_of_all_cells_V": {"mean": -0.084, "standard_error": 0.073, "cells": 128, "mean_from_the_stack_with_no_layer": 0.18}, "r2SCAN": {"vacuum_step_hafnia_less_silica_eV": -1.882, "slab_gap_eV": 4.165, "highest_filled_state_shares": {"Si": 0.02, "O": 0.95, "Hf": 0.03, "Be": 0.0, "Y": 0.01}, "lowest_empty_state_shares": {"Si": 0.0, "O": 0.4, "Hf": 0.6, "Be": 0.0, "Y": 0.0}, "threshold_shift_V": -0.26, "largest_force_left_eV_per_angstrom": 0.108, "dopants": {"Be": {"effective_coordination_number": 3.12, "oxygen_bond_angstrom": 1.566, "share_of_its_oxygens_on_Si": 0.55, "share_of_its_oxygens_on_Hf": 0.55}, "Y": {"effective_coordination_number": 5.43, "oxygen_bond_angstrom": 2.315, "share_of_its_oxygens_on_Si": 0.73, "share_of_its_oxygens_on_Hf": 0.36}}, "Si_O_Si_bridges": 38, "oxygens_on_one_Si": 20, "O_O_bonds": 0}, "structure_from_the_learned_potentials": {"cell_angstrom": [10.5, 10.5, 28.0], "elements": "Si Si O O O Si O Si Si O O Si O O Si O O O O O O Si O O Si Si Si Si O O O Si O O O O Si O Si O O O O O Si O O O Si O O Si O Si O O Si O O O Si O Si O O O O O Si O Si O Hf O Hf O O O O O O O O O Hf Hf Hf Hf O O O O O O O Hf Hf Hf O O O O O Hf Hf O O O O Hf O Hf O O O Hf O Hf Hf O Hf O O Hf O O O O Hf Hf Hf O Hf O O O O O Hf O Hf O O O Be Be O Be O O O Be Y O Be O Be Y O O O", "tags": "11010011101110000100101101000010011000100000001101111100010111110011101111111111112121212122211211222122222122221212212212121221212111212111122211111111111111111", "positions_angstrom": [[0.476, 0.5, 15.914], [5.809, 7.588, 9.54], [6.332, 1.3, 5.207], [7.879, 9.873, 17.381], [5.314, 8.679, 8.414], [4.929, 1.329, 6.06], [6.525, 5.742, 14.02], [7.517, 3.916, 10.514], [3.076, 0.516, 11.038], [9.841, 3.925, 6.934], [6.977, 2.361, 10.706], [7.371, 1.327, 11.853], [0.157, 2.322, 11.578], [1.359, 10.039, 5.453], [8.41, 9.022, 7.401], [3.289, 8.158, 5.634], [5.456, 6.79, 6.43], [8.754, 4.135, 11.553], [3.045, 9.826, 7.646], [9.927, 9.384, 6.972], [4.568, 6.54, 9.996], [8.284, 3.799, 7.395], [3.907, 5.53, 12.29], [7.777, 10.372, 11.259], [10.483, 0.13, 6.098], [0.155, 6.336, 15.626], [7.74, 1.018, 5.981], [6.879, 6.454, 7.124], [4.402, 2.863, 6.14], [0.426, 1.409, 6.968], [1.903, 1.087, 10.113], [3.821, 6.833, 6.413], [3.861, 0.31, 5.37], [3.63, 4.644, 18.086], [8.44, 1.918, 12.881], [8.003, 7.577, 6.796], [0.567, 2.962, 7.36], [3.082, 6.84, 7.891], [0.45, 1.782, 10.098], [7.867, 2.301, 6.968], [8.279, 9.181, 8.993], [9.19, 0.723, 5.227], [6.716, 6.516, 8.744], [3.444, 5.372, 5.786], [4.472, 10.071, 8.42], [1.948, 3.514, 6.786], [10.138, 3.66, 13.873], [4.208, 10.436, 9.983], [2.856, 9.693, 6.016], [1.345, 4.765, 12.36], [9.769, 0.721, 9.7], [3.424, 5.803, 9.055], [6.227, 8.209, 10.925], [9.557, 3.077, 12.513], [8.104, 3.951, 8.987], [0.556, 2.949, 8.978], [3.469, 4.04, 6.736], [2.508, 9.835, 11.988], [7.447, 10.14, 6.763], [6.295, 8.71, 15.015], [5.704, 4.409, 14.525], [3.778, 1.69, 11.926], [2.37, 5.784, 11.764], [2.1, 7.317, 12.365], [3.98, 4.497, 8.241], [5.157, 0.792, 7.594], [2.264, 5.608, 10.129], [6.064, 0.765, 12.732], [4.758, 1.789, 13.219], [7.414, 4.981, 6.7], [9.053, 9.867, 10.287], [10.026, 9.046, 11.226], [7.606, 6.55, 18.653], [9.811, 7.368, 14.682], [6.032, 9.01, 17.088], [9.41, 0.045, 19.159], [9.376, 7.871, 18.949], [5.405, 3.271, 13.363], [4.22, 1.112, 14.511], [0.808, 7.166, 16.899], [4.048, 7.522, 16.882], [5.866, 0.002, 18.679], [2.374, 9.495, 22.785], [5.864, 7.838, 19.012], [2.372, 2.81, 21.259], [9.493, 3.646, 17.422], [5.872, 8.059, 21.265], [7.69, 7.162, 14.787], [4.122, 6.656, 20.779], [6.554, 3.731, 15.706], [9.374, 9.491, 22.79], [7.622, 9.178, 20.972], [2.372, 1.434, 22.732], [2.335, 7.415, 19.017], [2.1, 0.489, 16.05], [4.124, 0.145, 22.357], [2.378, 8.965, 16.888], [7.632, 1.051, 18.69], [2.373, 6.685, 22.734], [0.622, 9.178, 20.969], [0.625, 6.657, 20.778], [7.712, 2.657, 17.505], [0.622, 3.928, 20.966], [5.872, 2.811, 21.259], [7.624, 0.144, 22.358], [2.37, 4.243, 22.786], [7.621, 6.658, 20.779], [0.959, 4.529, 18.01], [4.121, 1.407, 20.775], [7.623, 5.394, 22.358], [0.625, 1.406, 20.774], [9.373, 2.81, 21.259], [9.516, 5.296, 16.146], [5.874, 4.239, 22.788], [6.038, 5.316, 18.41], [4.122, 5.394, 22.36], [7.624, 1.406, 20.775], [6.258, 9.075, 12.733], [0.623, 5.394, 22.357], [9.373, 6.681, 22.732], [0.634, 1.019, 18.738], [4.123, 3.929, 20.971], [2.14, 8.454, 15.01], [9.373, 8.06, 21.263], [2.353, 10.362, 18.742], [4.126, 9.181, 20.968], [9.373, 1.43, 22.728], [5.718, 2.518, 19.131], [2.374, 8.061, 21.262], [4.088, 0.979, 18.659], [0.624, 0.145, 22.355], [4.16, 2.1, 16.998], [4.197, 6.487, 18.599], [9.644, 2.583, 19.173], [5.872, 9.488, 22.793], [4.209, 10.063, 16.843], [9.373, 4.241, 22.786], [2.311, 2.492, 19.081], [5.489, 3.616, 17.38], [10.403, 0.083, 14.511], [0.451, 6.364, 18.699], [5.874, 1.429, 22.726], [7.623, 3.929, 20.969], [5.87, 6.68, 22.734], [9.307, 9.39, 18.057], [0.821, 4.594, 13.739], [7.928, 8.199, 13.134], [2.322, 3.843, 18.281], [4.47, 8.26, 13.045], [1.363, 5.611, 14.826], [6.318, 4.874, 10.893], [3.677, 0.926, 15.905], [3.487, 6.746, 14.521], [0.034, 1.86, 16.796], [5.079, 5.542, 11.307], [4.369, 4.904, 15.3], [3.144, 8.507, 12.341], [0.362, 8.884, 13.219], [9.118, 5.245, 18.744], [7.348, 7.292, 16.832], [0.229, 9.846, 17.153]]}, "structure_after_r2SCAN": {"cell_angstrom": [10.5, 10.5, 28.0], "elements": "Si Si O O O Si O Si Si O O Si O O Si O O O O O O Si O O Si Si Si Si O O O Si O O O O Si O Si O O O O O Si O O O Si O O Si O Si O O Si O O O Si O Si O O O O O Si O Si O Hf O Hf O O O O O O O O O Hf Hf Hf Hf O O O O O O O Hf Hf Hf O O O O O Hf Hf O O O O Hf O Hf O O O Hf O Hf Hf O Hf O O Hf O O O O Hf Hf Hf O Hf O O O O O Hf O Hf O O O Be Be O Be O O O Be Y O Be O Be Y O O O", "tags": "11010011101110000100101101000010011000100000001101111100010111110011101111111111112121212122211211222122222122221212212212121221212111212111122211111111111111111", "positions_angstrom": [[0.488, 0.176, 15.729], [5.8, 7.579, 9.526], [6.332, 1.3, 5.207], [7.905, 9.501, 17.202], [5.314, 8.679, 8.414], [4.929, 1.329, 6.06], [6.584, 5.522, 13.869], [7.526, 3.852, 10.503], [3.02, 0.401, 10.997], [9.841, 3.925, 6.934], [7.007, 2.282, 10.658], [7.365, 1.24, 11.809], [0.104, 2.184, 11.552], [1.359, 10.039, 5.453], [8.41, 9.022, 7.401], [3.289, 8.158, 5.634], [5.456, 6.79, 6.43], [8.756, 4.05, 11.561], [3.045, 9.826, 7.646], [9.927, 9.384, 6.972], [4.564, 6.52, 9.997], [8.284, 3.799, 7.395], [3.9, 5.357, 12.227], [7.876, 10.307, 11.275], [10.483, 0.13, 6.098], [0.233, 6.05, 15.485], [7.74, 1.018, 5.981], [6.879, 6.454, 7.124], [4.402, 2.863, 6.14], [0.426, 1.409, 6.968], [1.858, 0.983, 10.066], [3.821, 6.833, 6.413], [3.861, 0.31, 5.37], [3.644, 4.256, 17.928], [8.363, 1.857, 12.895], [8.003, 7.577, 6.796], [0.567, 2.962, 7.36], [3.082, 6.84, 7.891], [0.436, 1.735, 10.048], [7.867, 2.301, 6.968], [8.279, 9.181, 8.993], [9.19, 0.723, 5.227], [6.716, 6.516, 8.744], [3.444, 5.372, 5.786], [4.472, 10.071, 8.42], [1.948, 3.514, 6.786], [10.18, 3.478, 13.85], [4.204, 10.401, 9.977], [2.856, 9.693, 6.016], [1.356, 4.567, 12.252], [9.749, 0.707, 9.615], [3.424, 5.796, 9.038], [6.257, 8.179, 10.903], [9.53, 2.951, 12.497], [8.104, 3.951, 8.987], [0.556, 2.949, 8.978], [3.469, 4.04, 6.736], [2.509, 9.674, 11.917], [7.447, 10.14, 6.763], [6.319, 8.456, 14.893], [5.795, 4.186, 14.404], [3.679, 1.596, 11.885], [2.363, 5.624, 11.698], [2.11, 7.15, 12.296], [3.98, 4.497, 8.241], [5.157, 0.792, 7.594], [2.246, 5.542, 10.07], [6.028, 0.628, 12.598], [4.727, 1.622, 13.113], [7.414, 4.981, 6.7], [9.098, 9.845, 10.238], [10.11, 8.97, 11.074], [7.623, 6.155, 18.455], [9.873, 7.049, 14.524], [6.03, 8.656, 16.955], [9.438, -0.366, 18.986], [9.382, 7.474, 18.738], [5.395, 3.09, 13.248], [4.234, 0.854, 14.375], [0.885, 6.87, 16.759], [4.065, 7.202, 16.728], [5.888, -0.381, 18.513], [2.379, 9.054, 22.585], [5.878, 7.436, 18.84], [2.376, 2.37, 21.059], [9.485, 3.28, 17.228], [5.876, 7.618, 21.065], [7.758, 6.93, 14.629], [4.127, 6.215, 20.579], [6.681, 3.455, 15.522], [9.378, 9.05, 22.59], [7.626, 8.737, 20.772], [2.376, 0.994, 22.532], [2.346, 6.993, 18.869], [2.104, 0.192, 15.907], [4.129, -0.296, 22.157], [2.392, 8.634, 16.74], [7.668, 0.664, 18.497], [2.377, 6.244, 22.535], [0.627, 8.737, 20.769], [0.63, 6.216, 20.578], [7.697, 2.284, 17.329], [0.627, 3.487, 20.767], [5.877, 2.37, 21.06], [7.628, -0.297, 22.158], [2.374, 3.802, 22.586], [7.625, 6.217, 20.579], [0.976, 4.126, 17.839], [4.126, 0.966, 20.576], [7.627, 4.954, 22.158], [0.629, 0.965, 20.574], [9.377, 2.369, 21.059], [9.61, 5.035, 16.081], [5.878, 3.798, 22.588], [6.056, 4.938, 18.201], [4.126, 4.954, 22.16], [7.628, 0.965, 20.575], [6.28, 8.952, 12.731], [0.628, 4.953, 22.157], [9.377, 6.24, 22.532], [0.642, 0.624, 18.538], [4.127, 3.488, 20.771], [2.174, 8.182, 14.86], [9.377, 7.619, 21.063], [2.363, 9.971, 18.569], [4.13, 8.74, 20.768], [9.377, 0.989, 22.528], [5.722, 2.127, 18.939], [2.378, 7.62, 21.062], [4.107, 0.617, 18.457], [0.628, -0.296, 22.155], [4.182, 1.77, 16.814], [4.203, 6.09, 18.41], [9.628, 2.171, 18.964], [5.876, 9.048, 22.594], [4.226, 9.746, 16.675], [9.378, 3.8, 22.586], [2.322, 2.094, 18.879], [5.552, 3.251, 17.173], [10.391, -0.2, 14.329], [0.455, 5.959, 18.498], [5.878, 0.988, 22.527], [7.628, 3.488, 20.769], [5.874, 6.239, 22.534], [9.317, 9.004, 17.882], [0.909, 4.334, 13.647], [7.995, 8.07, 13.046], [2.344, 3.446, 18.081], [4.495, 8.085, 12.969], [1.465, 5.333, 14.721], [6.326, 4.807, 10.88], [3.673, 0.612, 15.748], [3.568, 6.502, 14.417], [0.017, 1.516, 16.609], [5.087, 5.476, 11.266], [4.499, 4.662, 15.253], [3.154, 8.359, 12.306], [0.341, 8.618, 13.042], [9.11, 4.83, 18.596], [7.351, 6.944, 16.649], [0.235, 9.5, 16.946]]}, "run_times": ["melt and quench of 2 cells with the learned potential PET-MAD, 64 runs (161 atoms): 2,073 to 7,025 s each on 4 vCPUs (AMD EPYC, Intel Xeon).", "r²SCAN relaxation, 128 runs (161 atoms): 112 to 794 s each on 16 vCPUs (AMD EPYC, Intel Xeon).", "HSE06 single point, 4 runs (161 atoms): 350 to 705 s each on 16 vCPUs (AMD EPYC, Intel Xeon)."]}